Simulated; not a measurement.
{"material": "VN on AlAs(001)", "family": "semiconductors under one contact", "design": {"semiconductor": "AlAs", "face": "(001)", "contact": "VN"}, "name": "VN on AlAs(001)", "semiconductor": "AlAs", "semiconductor_face": "(001)", "contact": "VN", "contact_structure": "rock salt", "contact_space_group": "Fm-3m", "spin": "none, so any magnetic order is left out", "terminating_element": null, "segregated_element": null, "method": "Periodic cells of alternating semiconductor and contact, each with two interfaces and its own orientation of the contact, which takes the strain. The learned potential PET-MAD chose each cell's endings and arrangement. Our DFT code then relaxed all but the semiconductor's middle in r²SCAN (PAW, 480 eV). A barrier joins r²SCAN's Fermi level to the bulk's HSE06 band edges through the electrostatic potential in that middle, with spin–orbit coupling in the valence edge. It and the interface energy are means of the cell's two interfaces. The interface energy is against the bulk semiconductor and a bulk supercell of the strained contact that is free to distort, at the chemical potentials given, which are in the middle of any range that is left free, and against the pure element for any added atoms. That supercell has the area in which the cell was searched, and is at least 8 Å thick. The interface energy with no reservoir has each cell at the potentials that favour it least, of those that the two crystals allow. A relaxation has settled once its forces are under 0.12 eV/Å and the next step promises under 0.03 eV, or once they are under 0.35 eV/Å and two steps have gained under 0.03 eV.", "check_against_measurements": {"summary": "The calculated electron barriers were compared with 84 published values, for cleanly laid metals and a few silicides on 16 semiconductors, and their difference between two semiconductors under one contact was 0.42 eV off (root mean square), or 0.38 eV without two partly finished cases. Diamond, SiC, GaN and ZnO were then set aside, as their barriers had been 0.6 to 1.2 eV off in separate checks of changing the contact, and on the other eleven it was 0.30 eV off, against 0.58 eV for predicting none, with barriers that were 0.16 eV too low on average, and nearly 0.4 eV on ZnS, ZnTe and CdTe. The difference between two contacts on one III–V crystal was worse than predicting none, and so was that between two nitrides or other such compounds on Si or Ge. On Ge, counting a later comparison, six of the seven contacts that were calculated under 0.35 eV measure 0.49 to 0.60. The ordered alloys, InAs, GaSb, AlSb, AlP, BP, BAs, BeTe, CdSe, the polar faces of CdS, compound contacts on any of these but Si and Ge, hole barriers, interface energies and the effect of changing the face are unchecked.", "properties": {"electron barrier": {"bar": "missed, with an error in a change of 0.42 eV, against a bar of 0.40 and 1.50 for predicting no change, once two partly finished cases are counted", "least_change_taken_as_resolved": "0.45 eV"}}, "failed": {"a barrier's change between two contacts on one III–V crystal": "an error in a change of 0.22 eV, against a bar of 0.40 and 0.17 for predicting no change", "a barrier's change between two nitrides or other such compounds on Si or Ge": "an error in a change of 0.36 eV, against a bar of 0.40 and 0.26 for predicting no change"}}, "notes": ["arsenic's chemical potential is against its layers as r²SCAN relaxed them, which lie much further apart than in grey arsenic", "every interface is clean and at 0 K; the search lets the outer 3 to 4 Å of each crystal mix, which for a reactive metal can take up most or all of the contact, as that may be only 11 Å thick", "the search is short and can miss the lowest arrangement, and the barriers have no image lowering or band bending", "the k-mesh is shifted to leave out the zone's centre, so states at a band's very edge aren't sampled; a negative barrier means that the Fermi level lies in the band, and its size is rough", "VASP supplied the band edges' small steps from the k-mesh to the true extrema, and the spin–orbit shift"], "caution": "Some of these results are doubtful; see the notes after them.", "electron_barrier_eV": 1.14, "hole_barrier_eV": 0.85, "hse06_band_gap_eV": 1.99, "interface_energy_J_per_m2": 1.1, "interface_energy_with_no_reservoir_J_per_m2": 1.61, "values_are": "means over the cells", "cells_without_a_result": 0, "barrier_standard_error_eV": 0.24, "barrier_standard_error_is": "from these cells' scatter", "chemical_potentials_against_the_elements_eV": {"Al": -0.63, "As": -0.63, "V": -1.15, "N": -1.15}, "cells": [{"contact_face": "(100)", "contact_strains_percent": [-2.1, -2.1], "area_angstrom2": 64.4, "formula": "Al31As28N56V53", "electron_barrier_eV": 1.39, "hole_barrier_eV": 0.61, "interface_energy_J_per_m2": 0.94, "k_mesh": [4, 4, 1], "largest_force_eV_per_angstrom": 0.102, "relaxation_settled": true, "thickest_mixed_layer_angstrom": 0.3, "contact_atoms": 109, "contact_atoms_over_3.6_angstrom_from_the_semiconductors": 67, "structure_from_the_learned_potential": {"lattice_angstrom": [[8.028, 0.0, 0.0], [0.0, 8.028, 0.0], [0.075, 3.977, 34.969]], "species": ["N", "N", "N", "N", "N", "N", "N", "N", "V", "V", "V", "V", "V", "V", "V", "V", "V", "V", "V", "V", "V", "V", "V", "V", "N", "N", "N", "N", "N", "N", "N", "N", "Al", "Al", "As", "As", "As", "As", "Al", "Al", "Al", "Al", "As", "As", "As", "As", "Al", "Al", "Al", "Al", "As", "As", "As", "As", "Al", "Al", "Al", "Al", "As", "As", "As", "As", "Al", "Al", "Al", "Al", "As", "As", "As", "As", "Al", "Al", "Al", "Al", "As", "As", "As", "As", "Al", "Al", "Al", "Al", "As", "As", "As", "As", "Al", "Al", "N", "N", "N", "N", "N", "N", "N", "N", "Al", "Al", "Al", "V", "V", "V", "V", "V", "V", "V", "V", "V", "N", "N", "N", "V", "V", "V", "V", "N", "N", "N", "N", "N", "N", "N", "N", "N", "N", "N", "N", "N", "V", "V", "V", "V", "V", "V", "V", "V", "N", "N", "N", "N", "N", "N", "N", "N", "V", "V", "V", "V", "V", "V", "V", "V", "N", "N", "N", "N", "N", "N", "N", "N", "V", "V", "V", "V", "V", "V", "V", "V"], "cartesian_positions_angstrom": [[-0.001, 6.016, -13.42], [4.016, 2.013, -13.374], [-0.004, 2.002, -13.356], [1.912, 0.003, -13.35], [4.005, 6.018, -13.355], [5.932, 0.014, -13.34], [5.93, 4.047, -13.345], [1.923, 4.044, -13.348], [2.04, 2.033, -13.201], [6.045, 2.041, -13.206], [7.887, 4.03, -13.17], [7.886, 7.989, -13.182], [3.883, 4.016, -13.183], [3.876, 8.019, -13.162], [6.054, 6.055, -13.13], [2.019, 6.05, -13.162], [7.943, 2.012, -11.414], [3.941, 2.005, -11.414], [3.935, 6.039, -11.399], [7.952, 6.024, -11.402], [2.053, 0.089, -11.216], [6.015, 0.097, -11.211], [2.037, 3.906, -11.221], [6.025, 3.91, -11.218], [1.952, 2.002, -11.179], [8.011, 3.987, -11.187], [8.01, 0.03, -11.208], [5.96, 2.007, -11.177], [3.994, 4.009, -11.182], [4.0, 0.012, -11.14], [1.956, 6.019, -11.148], [5.966, 6.02, -11.116], [1.367, 6.02, -9.24], [6.567, 6.02, -9.214], [2.021, 3.826, -8.547], [2.019, 0.186, -8.542], [5.999, 3.807, -8.533], [6.006, 0.206, -8.529], [8.027, 3.947, -7.134], [8.028, 0.063, -7.129], [4.005, 3.999, -7.112], [4.008, 8.04, -7.112], [4.014, 6.02, -5.689], [4.011, 2.006, -5.659], [8.029, 6.019, -5.727], [8.029, 2.006, -5.632], [6.021, 2.007, -4.257], [6.021, 6.021, -4.257], [2.007, 2.007, -4.257], [2.007, 6.021, -4.257], [6.021, 4.014, -2.838], [6.021, 0.0, -2.838], [2.007, 4.014, -2.838], [2.007, 0.0, -2.838], [0.0, 0.0, -1.419], [0.0, 4.014, -1.419], [4.014, 0.0, -1.419], [4.014, 4.014, -1.419], [0.0, 2.007, 0.0], [0.0, 6.021, 0.0], [4.014, 2.007, 0.0], [4.014, 6.021, 0.0], [2.007, 6.021, 1.419], [2.007, 2.007, 1.419], [6.021, 6.021, 1.419], [6.021, 2.007, 1.419], [2.007, 0.0, 2.838], [2.007, 4.014, 2.838], [6.021, 0.0, 2.838], [6.021, 4.014, 2.838], [4.014, 4.014, 4.257], [4.014, 0.0, 4.257], [8.028, 4.014, 4.257], [8.028, 0.0, 4.257], [4.015, 6.02, 5.69], [4.013, 2.006, 5.724], [8.027, 6.02, 5.654], [8.028, 2.007, 5.625], [6.04, 6.018, 7.121], [1.989, 6.026, 7.115], [6.091, 2.002, 7.127], [1.936, 2.008, 7.13], [6.241, 4.02, 8.543], [6.243, 8.012, 8.543], [1.796, 4.032, 8.539], [1.796, 8.015, 8.54], [4.021, 0.592, 9.164], [4.016, 3.416, 9.17], [4.013, 7.969, 11.062], [4.004, 4.076, 11.081], [6.09, 2.009, 11.168], [1.929, 2.015, 11.118], [1.978, 6.021, 11.228], [6.022, 6.004, 11.231], [0.0, 4.037, 11.261], [-0.004, 0.013, 11.255], [4.003, 6.025, 11.214], [-0.003, 2.033, 11.248], [8.011, 6.038, 11.274], [1.977, 0.068, 11.257], [6.06, 0.071, 11.275], [6.025, 3.976, 11.278], [1.95, 3.992, 11.264], [4.004, 2.002, 11.346], [3.975, 0.067, 13.089], [4.072, 4.003, 13.136], [6.024, 1.899, 13.213], [2.083, 1.918, 13.123], [3.992, 6.026, 13.181], [-0.022, 6.047, 13.233], [0.034, 2.028, 13.231], [1.982, 5.94, 13.322], [0.068, 4.068, 13.356], [5.975, 5.904, 13.336], [-0.039, 0.056, 13.34], [1.999, 7.982, 13.347], [5.98, 7.946, 13.291], [6.06, 3.922, 13.306], [2.065, 3.942, 13.288], [4.04, 2.01, 13.38], [6.054, 6.025, 15.438], [4.035, 3.988, 15.376], [6.032, 1.996, 15.41], [4.058, 7.984, 15.296], [2.044, 6.027, 15.442], [0.017, 3.954, 15.444], [2.005, 2.015, 15.31], [0.047, 7.968, 15.446], [2.093, 8.081, 15.51], [0.051, 5.932, 15.232], [1.983, 4.079, 15.251], [-0.028, 1.9, 15.248], [6.106, 8.057, 15.261], [4.061, 5.94, 15.222], [6.051, 4.069, 15.277], [3.978, 1.925, 15.515], [4.002, 6.056, 17.388], [2.066, 3.94, 17.4], [4.1, 2.057, 17.47], [1.972, 7.945, 17.478], [-0.012, 6.018, 17.414], [6.077, 3.967, 17.411], [0.078, 2.004, 17.396], [5.991, 7.984, 17.409], [-0.049, 8.052, 17.602], [5.987, 5.947, 17.58], [0.08, 4.046, 17.583], [6.122, 1.935, 17.596], [3.958, 8.091, 17.376], [1.983, 5.915, 17.599], [4.078, 4.09, 17.591], [2.108, 1.902, 17.369], [2.097, 6.009, 19.634], [-0.014, 3.952, 19.597], [2.052, 1.982, 19.517], [0.013, 7.95, 19.638], [6.1, 6.02, 19.608], [3.991, 3.966, 19.637], [6.062, 2.016, 19.651], [4.032, 7.995, 19.515], [6.068, 8.071, 19.454], [4.12, 5.93, 19.413], [5.96, 4.026, 19.45], [4.107, 1.953, 19.425], [1.973, 8.022, 19.469], [0.128, 5.935, 19.428], [1.973, 4.04, 19.451], [0.005, 1.904, 19.427]]}, "structure_relaxed_in_r2scan": {"lattice_angstrom": [[8.028, 0.0, 0.0], [0.0, 8.028, 0.0], [-0.059, 3.95, 34.999]], "species": ["N", "N", "N", "N", "N", "N", "N", "N", "V", "V", "V", "V", "V", "V", "V", "V", "V", "V", "V", "V", "V", "V", "V", "V", "N", "N", "N", "N", "N", "N", "N", "N", "Al", "Al", "As", "As", "As", "As", "Al", "Al", "Al", "Al", "As", "As", "As", "As", "Al", "Al", "Al", "Al", "As", "As", "As", "As", "Al", "Al", "Al", "Al", "As", "As", "As", "As", "Al", "Al", "Al", "Al", "As", "As", "As", "As", "Al", "Al", "Al", "Al", "As", "As", "As", "As", "Al", "Al", "Al", "Al", "As", "As", "As", "As", "Al", "Al", "N", "N", "N", "N", "N", "N", "N", "N", "Al", "Al", "Al", "V", "V", "V", "V", "V", "V", "V", "V", "V", "N", "N", "N", "V", "V", "V", "V", "N", "N", "N", "N", "N", "N", "N", "N", "N", "N", "N", "N", "N", "V", "V", "V", "V", "V", "V", "V", "V", "N", "N", "N", "N", "N", "N", "N", "N", "V", "V", "V", "V", "V", "V", "V", "V", "N", "N", "N", "N", "N", "N", "N", "N", "V", "V", "V", "V", "V", "V", "V", "V"], "cartesian_positions_angstrom": [[0.122, 6.022, -13.44], [4.108, 2.004, -13.384], [0.067, 2.035, -13.31], [2.039, 0.009, -13.345], [4.114, 6.035, -13.368], [6.043, 0.021, -13.303], [6.054, 4.045, -13.312], [2.02, 4.054, -13.369], [2.14, 2.078, -13.203], [6.094, 2.033, -13.171], [8.051, 4.126, -13.16], [8.035, 7.93, -13.27], [3.995, 3.991, -13.208], [4.024, 8.05, -13.131], [6.183, 6.072, -13.151], [2.145, 6.023, -13.116], [8.011, 2.052, -11.402], [3.995, 1.979, -11.418], [3.954, 6.043, -11.417], [7.982, 6.001, -11.404], [2.154, 0.081, -11.243], [5.929, 0.134, -11.215], [1.987, 3.911, -11.272], [6.1, 3.861, -11.23], [2.011, 1.996, -11.182], [8.053, 4.015, -11.114], [8.044, 0.019, -11.313], [6.021, 1.997, -11.094], [4.04, 4.019, -11.217], [4.044, 0.005, -11.022], [1.985, 6.026, -11.072], [6.021, 6.026, -11.112], [1.424, 6.03, -9.183], [6.548, 6.034, -9.192], [2.021, 3.802, -8.542], [2.023, 0.228, -8.531], [6.006, 3.807, -8.526], [6.008, 0.228, -8.512], [8.034, 3.939, -7.136], [8.035, 0.078, -7.129], [4.004, 4.003, -7.124], [4.006, 8.028, -7.115], [4.014, 6.016, -5.69], [4.013, 2.003, -5.67], [8.029, 6.022, -5.729], [8.028, 2.01, -5.635], [6.021, 2.007, -4.257], [6.021, 6.021, -4.257], [2.007, 2.007, -4.257], [2.007, 6.021, -4.257], [6.021, 4.014, -2.838], [6.021, 0.0, -2.838], [2.007, 4.014, -2.838], [2.007, 0.0, -2.838], [0.0, 0.0, -1.419], [0.0, 4.014, -1.419], [4.014, 0.0, -1.419], [4.014, 4.014, -1.419], [0.0, 2.007, 0.0], [0.0, 6.021, 0.0], [4.014, 2.007, 0.0], [4.014, 6.021, 0.0], [2.007, 6.021, 1.419], [2.007, 2.007, 1.419], [6.021, 6.021, 1.419], [6.021, 2.007, 1.419], [2.007, 0.0, 2.838], [2.007, 4.014, 2.838], [6.021, 0.0, 2.838], [6.021, 4.014, 2.838], [4.014, 4.014, 4.257], [4.014, 0.0, 4.257], [8.028, 4.014, 4.257], [8.028, 0.0, 4.257], [4.017, 6.019, 5.696], [4.012, 2.009, 5.735], [8.03, 6.018, 5.668], [8.03, 2.009, 5.631], [6.034, 6.022, 7.121], [2.0, 6.024, 7.118], [6.101, 2.018, 7.126], [1.927, 2.013, 7.134], [6.222, 4.031, 8.549], [6.264, 8.021, 8.52], [1.776, 4.034, 8.542], [1.761, 8.013, 8.529], [4.012, 0.561, 9.101], [3.996, 3.439, 9.24], [4.04, 7.908, 10.993], [4.0, 4.024, 11.134], [6.098, 1.993, 11.162], [1.943, 1.983, 11.186], [1.989, 6.005, 11.227], [6.056, 5.976, 11.254], [0.001, 4.009, 11.239], [-0.008, -0.012, 11.311], [4.064, 5.943, 11.228], [0.022, 1.93, 11.219], [8.014, 6.079, 11.244], [2.055, -0.011, 11.272], [6.026, 0.056, 11.27], [6.14, 3.94, 11.292], [1.879, 4.01, 11.285], [4.001, 1.916, 11.372], [3.914, 0.088, 13.043], [3.927, 4.089, 13.504], [5.968, 1.925, 13.202], [2.1, 1.92, 13.194], [4.03, 6.058, 13.163], [0.023, 6.043, 13.211], [0.001, 2.021, 13.193], [2.039, 5.958, 13.35], [-0.077, 4.052, 13.35], [6.064, 5.912, 13.381], [-0.102, 0.052, 13.434], [1.962, 7.991, 13.392], [5.926, 7.952, 13.274], [5.946, 3.927, 13.304], [1.96, 3.953, 13.297], [4.027, 2.051, 13.405], [5.986, 6.024, 15.478], [4.065, 3.933, 15.516], [6.014, 1.957, 15.416], [4.042, 7.955, 15.325], [1.99, 5.995, 15.432], [0.015, 3.961, 15.422], [1.962, 2.003, 15.337], [0.061, 7.966, 15.501], [2.088, 8.072, 15.568], [-0.064, 5.955, 15.236], [2.122, 4.007, 15.29], [-0.047, 1.881, 15.212], [6.128, 7.976, 15.213], [3.981, 5.914, 15.205], [6.041, 4.077, 15.282], [3.935, 1.876, 15.569], [3.962, 6.024, 17.4], [2.082, 3.92, 17.405], [4.031, 2.015, 17.505], [2.002, 7.937, 17.503], [-0.034, 6.016, 17.442], [6.073, 3.95, 17.418], [0.009, 2.012, 17.378], [6.021, 7.958, 17.414], [-0.044, 8.052, 17.631], [5.947, 5.946, 17.625], [0.097, 4.031, 17.62], [6.094, 1.911, 17.586], [4.062, 8.013, 17.48], [1.941, 5.856, 17.621], [4.11, 4.084, 17.67], [1.96, 1.942, 17.425], [2.047, 5.996, 19.655], [-0.045, 3.936, 19.621], [2.012, 1.959, 19.563], [-0.032, 7.943, 19.681], [6.04, 5.991, 19.663], [3.95, 3.942, 19.712], [6.038, 1.988, 19.658], [4.007, 7.97, 19.576], [6.036, 8.041, 19.457], [4.073, 5.882, 19.432], [5.912, 3.983, 19.438], [4.058, 1.974, 19.445], [1.923, 7.972, 19.435], [0.053, 5.954, 19.462], [1.934, 4.037, 19.444], [-0.012, 1.875, 19.41]]}}, {"contact_face": "(100)", "contact_strains_percent": [-2.1, -2.1], "area_angstrom2": 80.6, "formula": "Al41As45N68V69", "electron_barrier_eV": 0.9, "hole_barrier_eV": 1.09, "interface_energy_J_per_m2": 1.26, "k_mesh": [4, 4, 1], "largest_force_eV_per_angstrom": 0.158, "relaxation_settled": true, "thickest_mixed_layer_angstrom": 0.2, "contact_atoms": 137, "contact_atoms_over_3.6_angstrom_from_the_semiconductors": 92, "structure_from_the_learned_potential": {"lattice_angstrom": [[4.014, 8.028, 0.0], [-8.028, 4.014, 0.0], [0.023, 4.021, 40.025]], "species": ["N", "N", "N", "N", "N", "N", "N", "N", "N", "N", "V", "V", "V", "V", "V", "V", "V", "V", "V", "V", "V", "V", "V", "V", "V", "V", "N", "N", "V", "V", "V", "V", "N", "N", "N", "N", "N", "N", "N", "As", "As", "As", "As", "As", "Al", "Al", "Al", "Al", "Al", "As", "As", "As", "As", "As", "Al", "Al", "Al", "Al", "Al", "As", "As", "As", "As", "As", "Al", "Al", "Al", "Al", "Al", "As", "As", "As", "As", "As", "Al", "Al", "Al", "Al", "Al", "As", "As", "As", "As", "As", "Al", "Al", "Al", "Al", "Al", "As", "As", "As", "As", "As", "Al", "Al", "Al", "Al", "Al", "As", "As", "As", "As", "As", "Al", "Al", "Al", "Al", "Al", "As", "As", "As", "As", "As", "Al", "Al", "Al", "Al", "Al", "As", "As", "As", "As", "As", "N", "N", "N", "Al", "N", "N", "N", "V", "N", "V", "N", "V", "V", "N", "V", "V", "V", "V", "V", "V", "V", "V", "V", "V", "V", "V", "N", "V", "V", "N", "N", "N", "N", "N", "N", "N", "N", "V", "N", "N", "N", "N", "N", "N", "N", "N", "N", "N", "N", "V", "V", "V", "V", "V", "V", "V", "V", "V", "V", "N", "N", "N", "N", "N", "N", "N", "N", "N", "N", "V", "V", "V", "V", "V", "V", "V", "V", "V", "V", "N", "N", "N", "N", "N", "N", "N", "N", "N", "N", "V", "V", "V", "V", "V", "V", "V", "V", "V", "V"], "cartesian_positions_angstrom": [[-2.059, 2.036, -15.908], [-3.652, 10.871, -15.854], [-4.503, 5.239, -15.835], [-7.217, 5.55, -15.872], [-4.803, 2.367, -15.862], [1.623, 7.19, -15.867], [-4.02, 7.975, -15.839], [-1.582, 4.768, -15.874], [-1.259, 7.64, -15.827], [1.192, 4.424, -15.829], [-0.031, 6.048, -15.721], [-3.277, 3.704, -15.799], [-0.858, 0.474, -15.733], [0.403, 8.745, -15.697], [-0.35, 3.144, -15.673], [-2.811, 6.321, -15.709], [2.857, 5.585, -15.664], [-5.719, 6.806, -15.677], [-2.466, 9.303, -15.631], [-6.012, 3.9, -15.611], [-1.985, 1.983, -13.936], [-4.018, 8.032, -13.879], [-1.623, 4.804, -13.892], [1.552, 7.203, -13.877], [-1.181, 7.635, -13.842], [1.151, 4.404, -13.835], [-3.206, 3.622, -13.849], [3.157, 8.375, -13.791], [-0.832, 10.382, -13.758], [-4.374, 5.281, -13.782], [-3.632, 10.719, -13.742], [0.686, 1.642, -13.755], [0.426, 8.821, -13.697], [-0.464, 3.221, -13.655], [-2.782, 6.434, -13.698], [2.753, 5.575, -13.666], [-6.038, 4.004, -13.673], [-5.66, 6.844, -13.665], [-2.404, 9.174, -13.568], [-0.004, 6.017, -11.897], [-4.083, 5.158, -11.224], [-3.951, 10.886, -11.202], [-4.11, 2.652, -11.188], [0.097, 1.347, -11.179], [1.943, 6.161, -10.138], [-1.952, 5.88, -10.147], [-2.009, 2.006, -9.931], [-5.987, 5.815, -9.761], [-2.038, 10.238, -9.755], [-5.997, 8.069, -8.732], [-2.03, 7.981, -8.732], [-1.88, 4.021, -8.523], [1.88, 8.022, -8.519], [-6.017, 4.015, -8.165], [-4.013, 8.029, -7.224], [0.104, 4.029, -7.131], [-0.104, 8.01, -7.129], [-3.894, 4.022, -7.009], [3.897, 8.02, -7.012], [0.006, 9.999, -5.674], [-3.996, 6.076, -5.692], [-4.031, 9.982, -5.692], [-0.007, 2.038, -5.674], [0.0, 6.02, -5.691], [2.007, 6.021, -4.257], [-2.007, 2.007, -4.257], [-2.007, 6.021, -4.257], [-2.007, 10.034, -4.257], [-6.021, 6.021, -4.257], [2.007, 8.028, -2.838], [-2.007, 4.014, -2.838], [-2.007, 8.028, -2.838], [-6.021, 4.014, -2.838], [2.007, 4.014, -2.838], [-4.014, 8.028, -1.419], [4.014, 8.028, -1.419], [0.0, 4.014, -1.419], [0.0, 8.028, -1.419], [-4.014, 4.014, -1.419], [-4.014, 10.034, 0.0], [0.0, 2.007, 0.0], [0.0, 6.021, 0.0], [-4.014, 2.007, 0.0], [-4.014, 6.021, 0.0], [-2.007, 6.021, 1.419], [-2.007, 10.034, 1.419], [-6.021, 6.021, 1.419], [2.007, 6.021, 1.419], [-2.007, 2.007, 1.419], [-2.007, 8.028, 2.838], [-6.021, 4.014, 2.838], [2.007, 4.014, 2.838], [2.007, 8.028, 2.838], [-2.007, 4.014, 2.838], [0.0, 4.014, 4.257], [0.0, 8.028, 4.257], [-4.014, 4.014, 4.257], [-4.014, 8.028, 4.257], [0.0, 0.0, 4.257], [-0.052, 6.038, 5.69], [-4.013, 2.007, 5.693], [-3.964, 6.004, 5.693], [-3.98, 10.039, 5.675], [-0.032, 2.0, 5.672], [-6.017, 5.905, 7.015], [2.001, 6.135, 7.01], [-2.021, 2.116, 7.128], [-1.99, 9.928, 7.133], [-2.006, 6.017, 7.219], [-6.024, 8.028, 8.173], [-6.016, 3.888, 8.521], [2.007, 8.154, 8.513], [-2.052, 4.041, 8.732], [-1.962, 7.997, 8.733], [0.199, 4.05, 9.769], [-4.219, 7.984, 9.764], [4.013, 8.029, 9.933], [-4.155, 3.959, 10.144], [0.155, 8.089, 10.138], [0.63, 2.106, 11.201], [-4.662, 9.934, 11.177], [0.856, 5.956, 11.224], [-4.883, 6.089, 11.23], [-3.962, 2.006, 11.886], [-0.816, 4.422, 13.612], [-6.0, 8.019, 13.672], [-3.601, 4.76, 13.658], [-1.595, 8.828, 13.659], [-3.148, 7.659, 13.649], [-1.2, 1.59, 13.78], [-2.761, 10.432, 13.705], [0.347, 2.824, 13.797], [2.389, 6.866, 13.754], [0.78, 5.605, 13.776], [-0.428, 7.282, 13.818], [-4.72, 6.368, 13.78], [-4.431, 9.342, 13.77], [-6.421, 5.204, 13.862], [-2.345, 3.242, 13.876], [-5.273, 3.682, 13.914], [-2.039, 5.987, 13.92], [1.287, 8.384, 13.966], [-3.994, 12.0, 13.982], [1.963, 4.073, 15.633], [-0.732, 4.405, 15.686], [-3.66, 4.9, 15.686], [-3.268, 7.586, 15.656], [-1.215, 1.72, 15.821], [2.472, 6.772, 15.756], [-2.883, 10.462, 15.712], [-1.648, 8.862, 15.733], [-6.354, 5.195, 15.845], [-0.405, 7.342, 15.888], [-2.449, 3.269, 15.807], [-5.198, 3.573, 15.85], [0.442, 2.815, 15.908], [0.802, 5.646, 15.895], [-4.853, 6.464, 15.911], [1.262, 8.431, 15.851], [-1.99, 6.032, 15.87], [-4.417, 9.2, 15.88], [0.004, 9.994, 16.007], [-0.009, 0.053, 15.949], [-2.783, 10.413, 17.867], [-3.193, 7.677, 17.871], [-3.615, 4.791, 17.852], [-0.007, 10.061, 18.042], [2.372, 6.832, 17.884], [-5.978, 8.025, 17.953], [-6.418, 5.239, 18.019], [-0.409, 7.188, 18.0], [-0.84, 4.426, 17.868], [-1.191, 1.59, 17.972], [0.798, 5.518, 18.042], [0.416, 2.9, 18.064], [4.024, 7.961, 18.08], [-4.404, 9.311, 18.05], [-2.112, 6.043, 18.055], [-2.378, 3.123, 17.8], [1.128, 8.456, 17.813], [-4.725, 6.42, 18.06], [-5.271, 3.653, 17.922], [-1.491, 8.801, 17.751], [-4.421, 9.165, 20.072], [-4.879, 6.476, 20.034], [-5.201, 3.581, 20.008], [-1.646, 8.866, 19.956], [0.818, 5.723, 20.021], [0.383, 2.728, 20.035], [-4.026, 12.117, 20.048], [-1.951, 5.983, 20.015], [-2.414, 3.271, 19.953], [1.221, 8.393, 19.963], [-0.678, 4.401, 19.953], [-1.327, 1.647, 20.175], [2.534, 6.794, 19.911], [1.876, 4.048, 20.056], [-3.652, 4.899, 19.934], [0.043, 9.999, 20.174], [-0.445, 7.318, 20.173], [-6.361, 5.17, 20.211], [-2.898, 10.466, 19.929], [-3.2, 7.54, 19.929], [-5.975, 7.99, 22.132], [-6.446, 5.24, 22.251], [-2.762, 10.394, 22.097], [-3.203, 7.633, 22.059], [-0.824, 4.414, 22.068], [-1.167, 1.569, 22.193], [2.413, 6.836, 22.079], [-3.574, 4.787, 22.086], [-0.022, 10.072, 22.216], [-0.335, 7.182, 22.207], [-2.394, 3.112, 21.979], [1.182, 8.495, 22.003], [0.844, 5.508, 22.005], [0.408, 2.874, 22.027], [-5.269, 3.677, 22.046], [-1.498, 8.769, 21.974], [-1.998, 6.101, 22.002], [4.074, 7.946, 22.014], [-4.377, 9.248, 22.206], [-4.787, 6.314, 22.008]]}, "structure_relaxed_in_r2scan": {"lattice_angstrom": [[4.014, 8.028, 0.0], [-8.028, 4.014, 0.0], [0.038, 4.051, 39.952]], "species": ["N", "N", "N", "N", "N", "N", "N", "N", "N", "N", "V", "V", "V", "V", "V", "V", "V", "V", "V", "V", "V", "V", "V", "V", "V", "V", "N", "N", "V", "V", "V", "V", "N", "N", "N", "N", "N", "N", "N", "As", "As", "As", "As", "As", "Al", "Al", "Al", "Al", "Al", "As", "As", "As", "As", "As", "Al", "Al", "Al", "Al", "Al", "As", "As", "As", "As", "As", "Al", "Al", "Al", "Al", "Al", "As", "As", "As", "As", "As", "Al", "Al", "Al", "Al", "Al", "As", "As", "As", "As", "As", "Al", "Al", "Al", "Al", "Al", "As", "As", "As", "As", "As", "Al", "Al", "Al", "Al", "Al", "As", "As", "As", "As", "As", "Al", "Al", "Al", "Al", "Al", "As", "As", "As", "As", "As", "Al", "Al", "Al", "Al", "Al", "As", "As", "As", "As", "As", "N", "N", "N", "Al", "N", "N", "N", "V", "N", "V", "N", "V", "V", "N", "V", "V", "V", "V", "V", "V", "V", "V", "V", "V", "V", "V", "N", "V", "V", "N", "N", "N", "N", "N", "N", "N", "N", "V", "N", "N", "N", "N", "N", "N", "N", "N", "N", "N", "N", "V", "V", "V", "V", "V", "V", "V", "V", "V", "V", "N", "N", "N", "N", "N", "N", "N", "N", "N", "N", "V", "V", "V", "V", "V", "V", "V", "V", "V", "V", "N", "N", "N", "N", "N", "N", "N", "N", "N", "N", "V", "V", "V", "V", "V", "V", "V", "V", "V", "V"], "cartesian_positions_angstrom": [[-2.075, 2.049, -15.82], [-3.694, 10.828, -15.823], [-4.572, 5.217, -15.782], [-7.247, 5.535, -15.825], [-4.801, 2.409, -15.807], [1.554, 7.234, -15.802], [-4.061, 8.01, -15.74], [-1.573, 4.797, -15.78], [-1.279, 7.621, -15.753], [1.169, 4.433, -15.72], [-0.032, 5.992, -15.651], [-3.23, 3.797, -15.806], [-0.857, 0.438, -15.754], [0.319, 8.847, -15.675], [-0.36, 3.143, -15.584], [-2.891, 6.345, -15.74], [2.791, 5.642, -15.589], [-5.778, 6.796, -15.695], [-2.438, 9.295, -15.551], [-6.089, 3.821, -15.584], [-2.038, 1.977, -13.892], [-4.059, 8.032, -13.821], [-1.611, 4.784, -13.813], [1.516, 7.175, -13.806], [-1.273, 7.65, -13.806], [1.147, 4.425, -13.711], [-3.234, 3.624, -13.831], [3.134, 8.374, -13.783], [-0.826, 10.325, -13.736], [-4.341, 5.264, -13.789], [-3.712, 10.716, -13.712], [0.67, 1.701, -13.739], [0.392, 8.773, -13.644], [-0.486, 3.247, -13.537], [-2.795, 6.428, -13.662], [2.716, 5.574, -13.532], [-6.073, 4.0, -13.692], [-5.684, 6.827, -13.63], [-2.445, 9.201, -13.453], [0.013, 6.016, -11.792], [-4.08, 5.127, -11.205], [-3.951, 10.918, -11.164], [-4.106, 2.64, -11.172], [0.078, 1.358, -11.161], [1.944, 6.161, -10.111], [-1.947, 5.873, -10.138], [-2.013, 2.002, -9.926], [-5.99, 5.825, -9.774], [-2.035, 10.226, -9.758], [-5.98, 8.068, -8.704], [-2.041, 7.974, -8.712], [-1.894, 4.014, -8.512], [1.886, 8.028, -8.497], [-6.018, 4.019, -8.17], [-4.009, 8.025, -7.205], [0.102, 4.022, -7.135], [-0.106, 8.015, -7.126], [-3.9, 4.018, -7.014], [3.903, 8.027, -7.014], [0.004, 10.003, -5.667], [-3.995, 6.068, -5.684], [-4.03, 9.987, -5.686], [-0.005, 2.041, -5.667], [-0.0, 6.016, -5.692], [2.007, 6.021, -4.257], [-2.007, 2.007, -4.257], [-2.007, 6.021, -4.257], [-2.007, 10.034, -4.257], [-6.021, 6.021, -4.257], [2.007, 8.028, -2.838], [-2.007, 4.014, -2.838], [-2.007, 8.028, -2.838], [-6.021, 4.014, -2.838], [2.007, 4.014, -2.838], [-4.014, 8.028, -1.419], [4.014, 8.028, -1.419], [0.0, 4.014, -1.419], [0.0, 8.028, -1.419], [-4.014, 4.014, -1.419], [-4.014, 10.034, 0.0], [0.0, 2.007, 0.0], [0.0, 6.021, 0.0], [-4.014, 2.007, 0.0], [-4.014, 6.021, 0.0], [-2.007, 6.021, 1.419], [-2.007, 10.034, 1.419], [-6.021, 6.021, 1.419], [2.007, 6.021, 1.419], [-2.007, 2.007, 1.419], [-2.007, 8.028, 2.838], [-6.021, 4.014, 2.838], [2.007, 4.014, 2.838], [2.007, 8.028, 2.838], [-2.007, 4.014, 2.838], [0.0, 4.014, 4.257], [0.0, 8.028, 4.257], [-4.014, 4.014, 4.257], [-4.014, 8.028, 4.257], [0.0, 0.0, 4.257], [-0.051, 6.038, 5.686], [-4.012, 2.009, 5.692], [-3.97, 6.002, 5.683], [-3.98, 10.04, 5.665], [-0.031, 2.004, 5.667], [-6.018, 5.911, 7.018], [2.006, 6.134, 7.01], [-2.017, 2.108, 7.133], [-1.996, 9.937, 7.132], [-2.013, 6.025, 7.206], [-6.02, 8.032, 8.173], [-6.021, 3.903, 8.511], [2.02, 8.139, 8.502], [-2.064, 4.052, 8.706], [-1.966, 7.997, 8.702], [0.187, 4.052, 9.76], [-4.208, 8.001, 9.772], [4.018, 8.041, 9.94], [-4.165, 3.938, 10.143], [0.144, 8.095, 10.104], [0.657, 2.116, 11.179], [-4.657, 9.959, 11.172], [0.869, 5.96, 11.18], [-4.876, 6.098, 11.208], [-4.045, 1.968, 11.777], [-0.789, 4.444, 13.494], [-5.984, 8.069, 13.67], [-3.6, 4.771, 13.598], [-1.625, 8.857, 13.648], [-3.156, 7.693, 13.677], [-1.242, 1.643, 13.679], [-2.743, 10.482, 13.762], [0.39, 2.806, 13.765], [2.378, 6.886, 13.684], [0.702, 5.644, 13.747], [-0.426, 7.341, 13.764], [-4.724, 6.422, 13.788], [-4.441, 9.448, 13.775], [-6.412, 5.255, 13.783], [-2.301, 3.325, 13.824], [-5.254, 3.746, 13.895], [-2.017, 5.993, 13.871], [1.322, 8.397, 13.878], [-4.016, 12.118, 13.922], [1.959, 4.115, 15.618], [-0.732, 4.475, 15.625], [-3.628, 4.958, 15.636], [-3.247, 7.593, 15.701], [-1.107, 1.752, 15.737], [2.561, 6.853, 15.712], [-2.934, 10.468, 15.784], [-1.582, 8.91, 15.685], [-6.314, 5.289, 15.789], [-0.384, 7.3, 15.896], [-2.418, 3.288, 15.741], [-5.174, 3.621, 15.81], [0.461, 2.882, 15.889], [0.839, 5.711, 15.858], [-4.833, 6.52, 15.898], [1.261, 8.504, 15.753], [-1.961, 6.066, 15.813], [-4.418, 9.204, 15.884], [0.048, 10.093, 16.023], [0.058, 0.12, 15.888], [-2.754, 10.475, 17.851], [-3.172, 7.747, 17.867], [-3.558, 4.847, 17.803], [0.015, 10.098, 18.005], [2.382, 6.868, 17.821], [-5.98, 8.063, 17.953], [-6.379, 5.27, 17.987], [-0.404, 7.24, 17.994], [-0.826, 4.476, 17.773], [-1.168, 1.618, 17.91], [0.787, 5.576, 18.022], [0.41, 2.928, 18.045], [4.014, 8.012, 18.074], [-4.407, 9.332, 18.073], [-2.081, 6.102, 18.03], [-2.34, 3.172, 17.81], [1.12, 8.462, 17.745], [-4.698, 6.452, 18.057], [-5.152, 3.725, 17.933], [-1.495, 8.864, 17.701], [-4.434, 9.22, 20.109], [-4.811, 6.541, 20.014], [-5.191, 3.598, 19.983], [-1.584, 8.946, 19.952], [0.831, 5.795, 20.011], [0.434, 2.761, 19.999], [-3.95, 12.163, 20.044], [-1.951, 6.046, 20.02], [-2.364, 3.333, 19.871], [1.258, 8.432, 19.925], [-0.629, 4.45, 19.83], [-1.267, 1.705, 20.112], [2.564, 6.878, 19.833], [1.888, 4.112, 20.048], [-3.659, 4.911, 19.877], [0.151, 10.064, 20.18], [-0.448, 7.361, 20.216], [-6.271, 5.226, 20.238], [-2.899, 10.45, 19.851], [-3.146, 7.673, 19.916], [-6.02, 8.032, 22.106], [-6.476, 5.271, 22.262], [-2.79, 10.45, 22.08], [-3.227, 7.652, 22.043], [-0.816, 4.431, 21.986], [-1.231, 1.604, 22.168], [2.417, 6.889, 22.074], [-3.578, 4.843, 22.057], [-0.059, 10.099, 22.197], [-0.345, 7.244, 22.242], [-2.453, 3.142, 21.88], [1.131, 8.498, 21.955], [0.833, 5.607, 21.99], [0.332, 2.855, 21.972], [-5.248, 3.747, 22.014], [-1.569, 8.789, 21.955], [-1.918, 6.077, 22.101], [4.066, 8.038, 21.992], [-4.409, 9.284, 22.227], [-4.864, 6.342, 21.964]]}}], "notes_on_the_results": {"notes": ["in cell 2 the two interfaces together are rich in the semiconductor's anions, as the search could choose among a face's endings and add atoms; a real contact with fewer to draw on could have another barrier", "at this strain the contact's ideal crystal is unstable, and distorts in the cell as it does in the bulk; the interface energy is rough, since a thin film needn't distort just as that bulk does, and each 0.03 eV an atom between them is worth about 0.4 J/m², or 37% of the interface energy", "the search could add or remove atoms at the chemical potentials given, as if from a reservoir, and the interface energy includes what that gained; had the two crystals been their only source, with pure elements left over, the same cells would give 1.61 J/m², or less if those elements reacted in turn"]}, "run_times": ["structure search with the learned potential PET-MAD, 4 runs (125 to 223 atoms): 465 to 976 s each on 16 vCPUs (AMD EPYC, Intel Xeon).", "r²SCAN relaxation in our DFT code, 2 runs (168 to 223 atoms): 628 to 994 s each on 16 vCPUs (AMD EPYC).", "r²SCAN single point in our DFT code (168 atoms): 1,192 s on 16 vCPUs (Intel Xeon).", "r²SCAN single point in our DFT code (223 atoms): 180 s on 60 vCPUs (AMD EPYC).", "r²SCAN single points of the bulk references in our DFT code (2 atoms): 15 s on 16 vCPUs (Intel Xeon).", "relaxation of the strained bulk contact with the learned potential PET-MAD, 2 runs (2 atoms): 15 s each on 4 vCPUs (AMD EPYC).", "relaxations of a shaken bulk supercell with the learned potential PET-MAD, 2 runs (64 to 80 atoms): 61 to 91 s each on 16 vCPUs (AMD EPYC).", "r²SCAN relaxation of a bulk supercell of the contact in our DFT code, 2 runs (64 to 80 atoms): 89 to 173 s each on 16 vCPUs (AMD EPYC, Intel Xeon).", "r²SCAN single point of a bulk supercell of the contact in our DFT code, 4 runs (64 to 80 atoms): 19 to 92 s each on 16 vCPUs (AMD EPYC, Intel Xeon)."]}